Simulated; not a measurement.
{"formula": "K2Tl3Br5", "space_group": "C2/m", "property": "refractive index and optical absorption", "method": {"name": "r²SCAN+rVV10 by independent particles, moved to HSE06's gap, without excitons, local fields, phonons or spin–orbit coupling", "program": "dft", "known_error": "In our tests on 54 crystals with direct gaps over 1.2 eV, it missed the refractive index measured below the gap by 3% on average, while Abbe numbers were about a quarter too high, and absorption near the edge was often only half the measured."}, "notes": ["If p, d or f levels of Tl form a band edge, spin–orbit coupling mixes them, which can brighten a weak or forbidden transition, though not one that parity forbids, and can shrink the spread between polarisations.", "The onsets share the error of HSE06's gap. In our tests on ten halides of Tl or Pb, HSE06 without spin–orbit coupling missed the measured gap by 0.3 eV on average, either way.", "In our tests on five halides of Tl or Pb, HSE06's gap with the coupling was 0.4 to 1.0 eV narrower than the measured one.", "Coordinates of k are in the reciprocal axes of the conventional cell.", "The remaining notes are on the crystal's structure and ground state.", "Without spin–orbit coupling, the gap in r²SCAN+rVV10 of a halide of Tl or Pb is typically about 10% too narrow.", "With spin–orbit coupling a gap in r²SCAN+rVV10 is usually too narrow, so it needn't be nearer the real one than the gap without."], "caution": "Some of these results are doubtful; see the notes after them.", "structure": {"cell": {"a": 17.171, "b": 4.325, "c": 11.862, "beta": 126.73}, "sites": [["K", "4i", 0.1648, 0, 0.7657], ["Tl", "2a", 0, 0, 0], ["Tl", "4i", 0.3896, 0, 0.6366], ["Br", "2d", 0, 0.5, 0.5], ["Br", "4i", 0.2187, 0, 0.3009], ["Br", "4i", 0.3882, 0, 0.0743]], "relaxed_in": "r²SCAN+rVV10", "starting_structure": "a calculated one from the Alexandria database"}, "values": {"refractive_index_at_long_wavelengths": 1.98, "electronic_permittivity": 3.91, "refractive_index_at_589_nm": 2.06, "refractive_index_at_589_nm_by_polarisation": {"along b": 1.96, "nearly perpendicular to the ab plane": 2.07, "at 5° from a": 2.13}, "birefringence_at_long_wavelengths": 0.142, "birefringence_at_589_nm": 0.165, "abbe_number": 16, "onset_of_direct_absorption_at_1_per_μm_eV": 3.4, "onset_above_band_gap_eV": 0.21, "onset_of_direct_absorption_at_10_per_μm_eV": 4.17, "direct_absorption_at_589_nm_per_μm": 0, "efficiency_of_an_ideal_solar_cell_0.5_μm_thick_by_direct_absorption_percent": 1.5}, "ground_state": {"method": "r²SCAN+rVV10", "program": "dft", "energy_above_hull_meV_per_atom": 66, "magnetic_order": "none"}, "notes_on_the_results": {"notes": ["Every transition is moved up by 0.54 eV, which makes the least direct gap 3.35 eV, as in HSE06. The band gap in HSE06 is 3.19 eV, and without phonons nothing is absorbed between the two.", "The transition across r²SCAN+rVV10's least direct gap, at the zone-boundary point k = (0.5, 0.5, 0), is weak: its Kane energy 2|p|²/m is 0.20 eV, as a mean over polarisations. The first transition at that point whose mean Kane energy is 1 eV or more lies 2.15 eV higher.", "Some polarisation reaches 1 per μm at 3.36 eV, and at 3.65 eV all of them do, a spread of 0.29 eV. The first polarisation lies along b and the last nearly perpendicular to the bc plane, 90° apart.", "Up to 10 eV, the mean ε₂, smoothed by 0.1 eV, has a peak of 5.8 at 5.9 eV.", "Sunlight (AM1.5G) offers 1.1 mA/cm² above the band gap of 3.19 eV, of which a film 500 nm thick on a mirror, with no reflection at its front, absorbs 0.6 by direct transitions. With only the radiative loss of a perfect absorber with that gap, a film's efficiency would be 1.5%.", "Spin–orbit coupling, which is left out, narrows the least direct gap by 0.17 eV, and may move the onsets by as much."]}, "run_times": {"this_property": ["HSE06 single point with band energies (10 atoms, 36 k-points, bands at 5 k-points): 19 s on 16 vCPUs (Intel Xeon).", "r²SCAN+rVV10 single point with independent-particle optics (10 atoms, 54 k-points, 107 bands, k·p interpolation between the k-points): 91 s on 4 vCPUs (Intel Xeon).", "r²SCAN+rVV10 single point with independent-particle optics (10 atoms, 54 k-points, 1 k-point for the optics, 25 empty bands): 50 s on 4 vCPUs (Intel Xeon).", "Together these used 14 vCPU-minutes."]}}